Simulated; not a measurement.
{"formula": "Co2ZrIn", "space_group": "P6_3/mmc", "property": "magnetic ground state among collinear orders", "method": {"name": "r²SCAN", "program": "dft", "known_error": "On metals of V to Ni other than oxides and halides in our tests, it told rightly whether a magnet has a net moment or is an antiferromagnet in 82 of 96, made strong magnets' net moments 14% too large on average, and gave moments to 13 of 22 that have no magnetic order. Its competing phases and elements may have used any of our builds. Put on one zero, their energies agreed within 0.13 meV per atom in nine of ten, but about one magnetic run in fifty ended in another state."}, "notes": ["The moments are spins alone, and a site's is that within a sphere whose radius is about 0.4 of its atom's shortest bond.", "r²SCAN puts the magnetic metals Cr, Fe and Co too low in energy beside many of their compounds, so one that has been made can seem unstable, most of all where that element is among its competing phases.", "Plain r²SCAN's moments in the antiferromagnetic metals that we tested were about right where the measured ones are large, but 1 to 2 μB too high where those are about 2 μB or less. Plain r²SCAN also gives moments, small or large, to many metals that have no magnetic order."], "caution": "Some of these results are doubtful; see the notes after them.", "structure": {"cell": {"a": 4.423, "c": 7.609}, "sites": [["Co", "4f", "1/3", "2/3", 0.6013], ["Zr", "2a", 0, 0, 0], ["In", "2c", "1/3", "2/3", 0.25]], "relaxed_in": "r²SCAN", "starting_structure": "a calculated one from the Open Quantum Materials Database"}, "values": {"magnetic_order": "antiferromagnetic", "kind_of_order_is_decided_in_this_method": true, "net_moment_μB_per_formula_unit": 0.0, "site_moments_μB": {"Co": [1.44, -1.44]}, "list_of_orders": [{"order": "the ground state's order (spins opposed in none of the Co–Co pairs at 2.28 Å and 1/3 at 2.96 Å)", "energy_meV_per_magnetic_atom": -60}, {"order": "parallel spins", "energy_meV_per_magnetic_atom": 0}, {"order": "spins opposed in none of the Co–Co pairs at 2.28 Å and all at 2.96 Å", "energy_meV_per_magnetic_atom": 0.5}, {"order": "spins opposed in half of the Co–Co pairs at 2.28 Å and half at 2.96 Å", "energy_meV_per_magnetic_atom": 28}, {"order": "spins opposed in all of the Co–Co pairs at 2.28 Å and none at 2.96 Å", "energy_meV_per_magnetic_atom": 54}]}, "ground_state": {"method": "r²SCAN", "program": "dft", "energy_above_hull_meV_per_atom": 79}, "notes_on_the_results": {"notes": ["By their coarse meshes of k-points, the list's energies can be several meV off.", "The crystal lies 79 meV per atom above another structure of this formula, one from the Materials Project in space group Fm-3m.", "Spins are parallel out to 2.26 Å, and opposed in 1/3 of the Co–Co pairs at 2.98 Å. The spins form (100) layers 1.3 to 2.6 Å apart, two up and two down.", "This is the lowest state found from ten collinear starts. The list's distances and energies, per Co, are from rougher runs with fewer k-points, on the structure relaxed from parallel spins. With the two compared states relaxed and with the full k-points, this state lies 64 meV per Co below parallel spins. The list leaves out further states, from +29 up.", "In its magnetic order, a distortion strains the crystal by up to 0.7% and shifts atoms by up to 0.02 Å, which is averaged out in the structure that is given."]}}